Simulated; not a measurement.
{"formula": "BaGeTeO6", "space_group": "P312", "property": "point defect", "of": {"defect": "K on Ba's site"}, "method": {"name": "HSE06 supercell at one k-point, with the atoms held where r²SCAN left them after a search in PBEsol, and corrected for its size", "program": "VASP 6.6.1, with our DFT code for the band gap and the permittivities, and pydefect 0.10.1 for the correction", "known_error": "Only two deep acceptors' levels were checked, which were 0.06 and 0.13 eV deeper than measured; it binds localised holes less deeply than our study in r²SCAN, by up to 2 eV in the widest gaps."}, "notes": ["Charges from +3 to −1 were calculated, in a supercell of 72 atoms whose images lie 10.2 Å apart. There, at one mean-value k-point, away from Γ, VASP relaxed 17 defect structures with PBEsol, and then, with r²SCAN, the best at each charge that the defect held. A relaxation stops, often at its first step in the second functional, once it is predicted to gain under 4 meV more in the first or 8 meV in the second, and that gain is counted. One that runs out of steps may have up to 50 meV left. The size correction (after Kumagai and Oba) uses a static permittivity of 7.8 to 10.6 by axis.", "VASP then ran HSE06 on four of the defect's structures and on the perfect cell, with the atoms held. Those are the states that were stable in r²SCAN or might become so, and the hybrid hasn't tested any other charge. The valence-band top is the perfect cell's highest level, moved by r²SCAN's step from its k-point to the true top, and the gap of 5.0 eV is HSE06's by our DFT code. These values leave out spin–orbit coupling, which hardly changes the ground state's gap.", "Only the nearest neighbours are listed, so longer bonds may be left out.", "The remaining notes are on the crystal's structure and ground state.", "The gap in r²SCAN is typically 20 to 30% too narrow, by our tests."], "caution": "Some of these results are doubtful; see the notes after them.", "values": {"host_band_gap_eV": 5.03, "stable_charges": null, "transition_levels": [{"charges": "+2/-1", "above_valence_band_eV": null, "below_conduction_band_eV": null}]}, "structure": {"cell": {"a": 5.11, "c": 5.848}, "sites": [["Ba", "1a", 0, 0, 0], ["Ge", "1d", "1/3", "2/3", 0.5], ["Te", "1f", "2/3", "1/3", 0.5], ["O", "6l", 0.0039, 0.3885, 0.6856]], "relaxed_in": "r²SCAN", "starting_structure": "a calculated one, made by putting other elements into a structure from the Materials Project or the Crystallography Open Database and relaxing it with the learned potential PET-OMat"}, "ground_state": {"method": "r²SCAN", "program": "our DFT code", "energy_above_hull_meV_per_atom": 0, "magnetic_order": "none"}, "notes_on_the_results": {"notes": ["The study in r²SCAN has these doubts. At a charge of +2, but for the move of the valence-band top to HSE06's, holes are bound hardly more deeply than in the perfect crystal, if at all, and may lie on the host. So that charge isn't counted. The closed shell at a charge of +1 came out unstable beside a stable open one, from whose structure it wasn't started. So a lower form or spin of it may have been missed, and its energy and levels aren't settled. By this method a hole also traps itself in the perfect crystal, by 0.95 eV, so no more than the rest of its depth binds it to the defect. Whether a charge more positive than +1 is stable isn't known, since that turns on an energy that this method can't give. The hybrid ran only on its structures, so a level beside a charge of +2 and +1 isn't settled here either.", "As the Fermi level rises through the gap, the defect's charge seems to go from +2 to −1. (+2/−1) isn't settled, and came out 0.92 eV above the valence-band top and 4.11 eV below the conduction-band bottom. It takes more than one electron at once (negative U), and there the charge +1 lies 0.12 eV higher and 0 lies 0.22 eV higher.", "Counting from the valence-band top, the study from r²SCAN's energies, in the same gap, has (+2/0) unsettled at 0.67 eV; (0/−1) at 1.23 eV. That study's energy at a charge of 0 isn't plain r²SCAN's, whose self-interaction tends to spread a carrier. The trapped hole's energy is taken from its orbital, as calculated in the same structure without that carrier. Not all of that study's levels are settled.", "At a charge of −1, it has 6 O at 2.71 Å, where Ba had 6 O at 2.70 Å. At a charge of +2, with one unpaired electron and 88% of the atoms' spin on two O, it has 6 O at 2.60 to 2.96 Å, where Ba had 6 O at 2.70 Å, and one O atom has moved 1.7 Å off its site, and two O have formed a bond of 1.34 Å.", "At a charge of +2, HSE06 leaves a force of 1.6 eV/Å, net of any in the perfect cell, on an atom, so that state might gain up to some tenths of an eV by relaxing. With self-interaction taken out, the study in r²SCAN traps a hole 1.23 eV from the valence-band top, at a charge of 0. Methods can differ by half an eV or more on such a carrier, even on one structure.", "HSE06 often makes so wide a gap too narrow, by a few tenths of an eV or, in the widest, by over 2 eV, so levels may lie further from one edge or both than is given, and one just inside the true gap may be missed.", "Another form of this crystal is 3 meV per atom lower, so this one may be unstable to a distortion that this supercell can't hold."]}, "run_times": {"this_property": ["Our DFT code, r²SCAN single point (9 atoms, 81 k-points): 8 s on 4 vCPUs (Intel Xeon).", "Our DFT code, HSE06 single point with band energies (9 atoms, 4×4×4 k-mesh, bands at 1 k-point): 23 s on 16 vCPUs (AMD EPYC).", "Our DFT code, r²SCAN single point with band energies (9 atoms, 180 k-points, bands at 4 k-points): 15 s on 4 vCPUs (AMD EPYC).", "Our DFT code, r²SCAN DFPT Γ-point phonons, permittivity and Born charges with their ground state (9 atoms, 81 k-points, further k-points of its own for the field's response): 20 s on 16 vCPUs (AMD EPYC).", "pydefect, finite-size charge corrections, 24 runs: 2 to 3 s each on 4 vCPUs, summing to 53 s.", "Its runs, timed or not, include those on the perfect crystal, and the semilocal search for the defect's structures."]}}